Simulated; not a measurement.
{"material": "amorphous Hf₅₇La₂₃Sr₁₁Si₉ oxide", "nominal_atomic_percent": {"Hf": 20.54, "La": 8.29, "O": 63.96, "Si": 3.24, "Sr": 3.96}, "how_its_cells_were_made": "The learned potential PET-MAD-S 1.6 cooled 6 melts of about 98 atoms (starting temperature 4300 to 4500 K) at 94 to 99 K/ps, with its pressure corrected to DFT's, to 45% of their starting temperature, and then to 300 K in a few ps. VASP, in r²SCAN+rVV10 without spin, then relaxed each glass's atoms and volume at 0 K. Springs kept the hot anions from pairing. So fast a quench leaves more disorder than a real glass has, and the composition may really crystallise or unmix.", "cell": "Number 1 of 6. One cell's values scatter about the glass's.", "atoms_in_the_cell": {"Hf": 20, "La": 8, "O": 62, "Si": 3, "Sr": 4}, "structure": {"method": "A learned potential's quench, last relaxed in r²SCAN+rVV10 by our DFT code.", "cubic_cell_side_angstrom": 11.015, "positions_angstrom": {"Hf": [[4.34, 3.77, 0.64], [0.47, 0.97, 8.31], [3.26, 4.37, 4.32], [4.37, 2.17, 8.25], [0.66, 6.44, 5.12], [2.0, 6.22, 1.45], [6.6, 1.99, 5.44], [6.2, 9.97, 4.73], [8.53, 3.13, 0.57], [6.69, 8.21, 8.07], [0.42, 3.97, 10.47], [6.01, 1.2, 1.64], [9.18, 0.3, 3.19], [9.44, 3.38, 5.61], [4.01, 7.54, 4.44], [0.83, 1.05, 5.13], [8.18, 2.69, 8.44], [3.96, 1.37, 3.91], [1.8, 3.71, 7.48], [1.24, 8.82, 10.44]], "La": [[1.17, 9.29, 2.97], [9.49, 8.87, 5.76], [9.09, 10.7, 10.62], [6.29, 5.12, 6.8], [9.69, 6.28, 8.53], [4.59, 8.81, 1.04], [3.37, 6.5, 8.93], [6.76, 4.68, 2.94]], "O": [[7.64, 0.5, 4.54], [10.76, 7.19, 6.72], [9.63, 1.17, 8.72], [5.8, 8.22, 3.39], [6.19, 2.61, 7.46], [10.27, 8.35, 10.03], [7.8, 5.17, 0.48], [8.05, 1.0, 1.61], [5.04, 8.83, 9.56], [5.13, 0.55, 5.49], [7.93, 6.74, 3.02], [6.03, 2.18, 3.44], [2.06, 4.96, 5.93], [2.07, 8.38, 8.71], [4.72, 5.75, 4.92], [2.63, 1.69, 7.29], [1.32, 2.54, 9.3], [6.95, 4.47, 9.06], [10.24, 10.39, 1.72], [10.69, 7.75, 4.02], [2.41, 4.42, 0.3], [9.0, 4.28, 7.33], [2.45, 9.9, 0.8], [8.38, 1.86, 6.55], [0.14, 5.35, 0.9], [0.25, 2.54, 6.57], [10.2, 1.92, 4.14], [2.13, 2.59, 4.06], [2.44, 0.03, 4.36], [7.97, 6.99, 7.12], [9.5, 3.95, 9.85], [0.65, 10.81, 6.73], [7.72, 1.84, 10.21], [7.19, 10.04, 9.13], [10.43, 4.87, 4.81], [6.28, 3.15, 1.01], [0.96, 5.09, 8.72], [3.19, 7.7, 2.61], [5.22, 5.49, 10.75], [3.72, 4.14, 7.99], [4.15, 4.69, 2.46], [5.52, 10.93, 0.07], [2.23, 7.83, 5.22], [8.72, 3.63, 2.47], [4.78, 0.18, 8.5], [0.75, 7.79, 1.24], [7.33, 6.99, 9.69], [4.49, 3.01, 5.17], [5.2, 7.0, 7.57], [8.1, 9.34, 3.64], [10.66, 2.5, 0.66], [3.94, 1.96, 1.85], [5.14, 10.79, 2.9], [4.65, 8.99, 5.56], [10.68, 10.52, 4.4], [7.27, 8.63, 1.21], [7.19, 9.35, 6.39], [2.9, 7.28, 10.99], [7.46, 3.88, 5.08], [1.74, 5.54, 3.38], [0.72, 10.75, 9.84], [4.11, 2.39, 10.17]], "Si": [[5.65, 10.36, 9.57], [7.32, 8.18, 2.74], [6.8, 5.55, 10.26]], "Sr": [[0.11, 3.72, 2.78], [2.99, 9.89, 6.95], [2.14, 1.16, 0.33], [9.45, 7.09, 1.08]]}}, "density": {"method": "The volume that VASP's r²SCAN+rVV10 gave after the learned potential's quench.", "known_error": "It was 4% from the measured density (root mean square) in 45 oxide glasses and dense films.", "g_per_cm3": 7.59}, "thermal_conductivity": {"method": "Calculated by the harmonic theory of Allen and Feldman, in r²SCAN+rVV10 without spin, by our plane-wave PAW DFT code. That relaxed the cell's atoms again at its volume, to 0.003 eV/Å, and found its force constants by perturbation theory, at 500 eV and Γ. They were interpolated to 4×4×4 wavevectors, with the long-ranged forces of the Born charges. A mode's diffusivity sums its couplings to the others by the heat flux, and we gave that sum's delta function a Gaussian's standard deviation of 1.1 meV, which is four spacings of the lower half of the modes. The modes have Bose–Einstein statistics, and the structure is frozen at every temperature. Anharmonicity, the long free paths of sound waves, any electrons' heat and a film's interfaces are left out.", "known_error": "It usually reads low, and it failed its check on films. For about 55 bulk oxide glasses at room temperature, it gave a median 0.8 of the measured value, and 0.65 to 1.1 for eight in ten. About a quarter of those were measured as diffusivities, which we multiplied by our own heat capacities. For 19 oxide and nitride films the median was 0.8 too, but that range was 0.5 to 1.6, and it predicted the changes between one laboratory's films no better than assuming none. In–Zn and In–Ga–Zn oxides read 0.45 to 0.75, and no oxide of Hf or Zr could be checked. Other temperatures are nearly unchecked, and the cold values can be much lower still, as Si₃N₄'s was at 100 K.", "at_300_k_w_per_m_k": 0.717, "along_x_y_and_z_at_300_k_w_per_m_k": [0.705, 0.692, 0.755], "by_temperature_w_per_m_k": {"100 K": 0.381, "150 K": 0.51, "200 K": 0.605, "250 K": 0.671, "300 K": 0.717, "400 K": 0.773, "500 K": 0.804, "600 K": 0.822}}, "dielectric_response": {"method": "Perturbation theory in r²SCAN+rVV10 by our DFT code, on a shifted 2×2×2 mesh, with the ions' part from the harmonic modes at Γ. One soft mode can dominate that part in a cell.", "known_error": "These weren't themselves checked against measurements. In 356 oxide cells both constants were a median 2% above those of a method in VASP, whose static constant erred by about 25% against measured oxides. That one was 1.6 to 1.8 times too high for five of nine films with much La or Zr, and only 0.4 to 0.6 of the four highest measured constants, those of Nb₂O₅, SrTa₂O₆, LaLuO₃ and a bismuth borate.", "electronic_dielectric_constant": 3.98, "static_dielectric_constant": 20.3, "mean_born_charges_e": {"Hf": 4.78, "La": 4.14, "O": -2.4, "Si": 3.26, "Sr": 2.59}}, "run_times": ["r²SCAN+rVV10 relaxation, perturbation theory with a field and Allen–Feldman sums in our DFT code (97 atoms): 641 s on 16 vCPUs (AMD EPYC)."]}